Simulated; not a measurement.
{"material": "amorphous Al₆₉Ta₁₃Zr₁₀Sc₈ oxide", "family": "amorphous high-κ oxides", "design": {"base": "Al", "second": "Sc", "second_percent": 8, "third": "Ta", "third_percent": 13, "fourth": "Zr", "fourth_percent": 10, "nitrogen": 0}, "nominal_atomic_percent": {"Al": 25.75, "O": 62.69, "Sc": 2.99, "Ta": 4.85, "Zr": 3.73}, "method": "One cell of this glass, which learned potentials quenched from the melt and DFT then relaxed. One cell's values scatter about the glass's. Springs kept the hot anions from pairing. So fast a quench leaves more disorder than a real glass has, and the composition may really crystallise or unmix. VASP then calculated the cells in r²SCAN+rVV10 at one k-point, without spin. A cell counts as relaxed if no force is over 0.15 eV/Å. A learned potential proposes how the ions follow a strain or a field, and directions in which it slides are pinned. That can leave one cell's modulus a fifth too high. The moduli are Voigt's averages, an upper bound. Neighbours are counted within 1.32 times the cation's usual distance to its three nearest anions, and their means are over the cations. The mean bond length averages each kind of bond's median. The formation energy is from the elements' crystals and molecules, whose runs had their own cutoff and k-meshes, with no correction. The electrons' responses are plain r²SCAN's. The spectrum is of independent electrons on a finer mesh, with the empty bands raised by HSE06's shift. Tauc's line is fitted where α is 30,000 to 200,000 per cm, and no gap is given where it ends well below the cells' lowest transitions. The index is at 633 nm, from ε∞ in a finite field, with that spectrum's dispersion.", "check_against_measurements": {"summary": "Against measurements on dense films and bulk glasses of oxides and oxynitrides, this method's mean error, and its root-mean-square error in a change, were: density 1% low and 5% (45 cases); Young's modulus 18% low and 21% (29 cases); index 1% high and 3% (34 cases); dielectric constant κ 3% low and 37% (76 cases); Tauc gap 13% low and 23% (31 cases, and 1 with no value). Over amorphous materials of all sorts, they were 1% high and 2% for 50 bond lengths, and 1% high and 13% for 53 coordination numbers. No formation energy or thermal conductivity was compared.", "properties": {"density": {"bar": "met", "least_change_taken_as_resolved": "12%"}, "Young's modulus": {"bar": "missed, with an error in a change of 21% (23% among films), against a bar of 11% and 64% for predicting no change", "least_change_taken_as_resolved": "26%"}, "refractive index": {"bar": "missed, with an error in a change of 4.1% among films, against a bar of 3.5% and 19% for predicting no change", "least_change_taken_as_resolved": "7%"}, "dielectric constant κ": {"bar": "missed, with an error in a change of 37% (45% among films), against a bar of 15% and 90% for predicting no change", "least_change_taken_as_resolved": "57%"}, "Tauc gap": {"bar": "missed, with an error in a change of 23%, against a bar of 9% and 39% for predicting no change", "least_change_taken_as_resolved": "26%"}, "mean bond length": {"bar": "missed, with an error in a change of 2.7% among films, against a bar of 2% and 22% for predicting no change", "least_change_taken_as_resolved": "4%"}, "mean coordination number": {"bar": "missed, with an error in a change of 13% (15% among films), against a bar of 10% and 69% for predicting no change", "least_change_taken_as_resolved": "17%"}}}, "atoms_in_the_cell": {"Al": 26, "O": 62, "Sc": 3, "Ta": 5, "Zr": 3}, "density_g_per_cm3": 4.469, "youngs_modulus_gpa": 149.183, "mean_coordination": 5.135, "mean_bond_length_angstrom": 1.912, "formation_energy_ev_per_atom": -3.275, "bulk_modulus_gpa": 112.798, "shear_modulus_gpa": 58.294, "failures": [], "structure_from_the_learned_potential": {"cubic_cell_side_angstrom": 10.386, "positions_angstrom": {"Al": [[6.411, 7.012, 3.193], [1.251, 9.83, 9.044], [6.187, 3.776, 3.494], [1.302, 8.244, 3.971], [7.052, 3.424, 7.541], [2.745, 9.904, 6.596], [2.264, 8.183, 1.137], [5.699, 3.709, 0.19], [1.81, 0.633, 1.765], [4.835, 6.252, 0.464], [4.7, 1.696, 1.702], [6.465, 1.229, 9.507], [10.197, 8.635, 6.884], [10.338, 6.831, 9.41], [4.301, 7.488, 5.811], [5.25, 1.598, 6.143], [8.782, 4.609, 3.481], [9.013, 7.166, 4.979], [9.451, 5.356, 6.798], [3.771, 1.509, 8.984], [7.936, 6.034, 0.836], [8.807, 0.153, 10.035], [2.71, 3.635, 0.661], [7.313, 9.88, 7.1], [3.604, 5.832, 3.281], [10.235, 0.794, 3.336]], "O": [[2.65, 4.729, 2.237], [0.279, 5.528, 8.253], [8.61, 6.632, 9.712], [9.854, 7.071, 2.983], [2.135, 7.187, 2.751], [6.694, 3.082, 9.202], [5.626, 3.145, 1.934], [5.292, 6.209, 6.554], [4.869, 6.623, 2.277], [9.049, 9.213, 0.743], [2.856, 3.473, 5.095], [1.572, 1.4, 3.677], [5.719, 10.008, 10.037], [1.365, 2.172, 6.883], [8.013, 2.254, 6.639], [7.875, 4.92, 7.479], [5.226, 0.5, 2.839], [9.111, 4.838, 1.578], [7.106, 5.37, 3.315], [5.395, 3.454, 6.759], [4.116, 4.602, 0.085], [0.236, 7.881, 5.305], [1.665, 9.727, 0.428], [9.87, 1.616, 4.93], [2.961, 1.982, 1.465], [6.462, 5.235, 0.536], [10.286, 0.536, 9.194], [5.907, 2.362, 4.626], [2.976, 9.675, 2.442], [3.762, 8.522, 7.1], [6.421, 0.233, 5.78], [8.915, 7.196, 6.859], [4.921, 1.916, 10.335], [2.959, 10.358, 8.596], [5.151, 1.222, 7.908], [0.297, 4.144, 6.298], [2.837, 4.703, 7.43], [3.207, 6.324, 5.023], [0.392, 8.292, 8.577], [8.951, 9.866, 6.491], [9.967, 2.966, 8.777], [8.508, 0.099, 3.257], [3.828, 0.62, 5.56], [0.142, 1.433, 1.644], [7.713, 8.003, 4.137], [5.097, 8.249, 4.34], [0.37, 9.463, 3.027], [0.933, 6.971, 0.496], [2.556, 2.753, 9.273], [1.047, 9.984, 7.013], [7.417, 7.497, 1.747], [7.998, 1.537, 0.368], [8.973, 5.449, 5.043], [5.604, 6.906, 9.367], [7.97, 3.054, 3.486], [6.424, 8.525, 7.64], [3.625, 7.676, 0.156], [2.567, 9.041, 4.92], [7.761, 0.351, 8.581], [0.262, 4.101, 3.574], [1.0, 4.118, 0.399], [4.791, 4.718, 4.136]], "Sc": [[9.846, 1.278, 7.287], [9.614, 2.829, 0.453], [7.12, 6.702, 8.094]], "Ta": [[4.137, 9.853, 3.94], [8.845, 8.692, 2.499], [1.13, 2.911, 4.888], [1.22, 3.744, 8.104], [4.127, 4.719, 6.049]], "Zr": [[4.769, 8.707, 9.005], [0.793, 5.524, 1.959], [7.754, 1.45, 4.726]]}}, "structure_relaxed_by_dft": {"cubic_cell_side_angstrom": 10.376, "positions_angstrom": {"Al": [[6.409, 7.001, 3.185], [1.245, 9.827, 9.04], [6.185, 3.775, 3.492], [1.298, 8.225, 3.967], [7.052, 3.417, 7.538], [2.729, 9.904, 6.587], [2.265, 8.187, 1.145], [5.698, 3.704, 0.188], [1.822, 0.635, 1.763], [4.832, 6.248, 0.457], [4.707, 1.69, 1.698], [6.457, 1.223, 9.503], [10.182, 8.633, 6.877], [10.332, 6.834, 9.404], [4.324, 7.48, 5.823], [5.236, 1.604, 6.134], [8.778, 4.609, 3.481], [9.02, 7.158, 4.963], [9.443, 5.352, 6.794], [3.767, 1.503, 8.974], [7.932, 6.029, 0.819], [8.79, 0.133, 10.016], [2.708, 3.633, 0.66], [7.292, 9.867, 7.082], [3.605, 5.836, 3.279], [10.236, 0.79, 3.336]], "O": [[2.649, 4.723, 2.237], [0.278, 5.531, 8.248], [8.607, 6.63, 9.694], [9.861, 7.061, 3.013], [2.139, 7.175, 2.754], [6.7, 3.075, 9.2], [5.63, 3.142, 1.93], [5.304, 6.197, 6.557], [4.871, 6.621, 2.27], [9.046, 9.191, 0.731], [2.871, 3.452, 5.099], [1.581, 1.386, 3.675], [5.703, 9.997, 10.04], [1.368, 2.171, 6.881], [8.0, 2.24, 6.635], [7.868, 4.914, 7.471], [5.228, 0.49, 2.834], [9.106, 4.847, 1.581], [7.1, 5.365, 3.323], [5.397, 3.449, 6.759], [4.111, 4.597, 0.081], [0.248, 7.873, 5.313], [1.657, 9.723, 0.427], [9.865, 1.615, 4.922], [2.966, 1.986, 1.467], [6.46, 5.229, 0.532], [10.267, 0.54, 9.188], [5.895, 2.367, 4.62], [2.98, 9.654, 2.428], [3.744, 8.519, 7.086], [6.399, 0.233, 5.759], [8.91, 7.194, 6.852], [4.915, 1.919, 10.32], [2.948, 10.35, 8.586], [5.149, 1.217, 7.901], [0.292, 4.131, 6.301], [2.826, 4.704, 7.426], [3.212, 6.328, 5.027], [0.396, 8.291, 8.567], [8.931, 9.861, 6.48], [9.937, 2.964, 8.765], [8.504, 0.1, 3.248], [3.808, 0.635, 5.566], [0.15, 1.432, 1.644], [7.709, 8.003, 4.129], [5.098, 8.238, 4.343], [0.367, 9.444, 3.024], [0.925, 6.975, 0.507], [2.548, 2.742, 9.265], [1.033, 9.99, 7.005], [7.422, 7.484, 1.743], [7.988, 1.517, 0.37], [8.967, 5.444, 5.042], [5.613, 6.917, 9.367], [7.966, 3.052, 3.487], [6.39, 8.517, 7.612], [3.614, 7.659, 0.154], [2.554, 9.055, 4.9], [7.737, 0.332, 8.573], [0.263, 4.095, 3.576], [1.0, 4.12, 0.38], [4.787, 4.716, 4.13]], "Sc": [[9.836, 1.284, 7.284], [9.599, 2.811, 0.442], [7.104, 6.7, 8.07]], "Ta": [[4.132, 9.847, 3.951], [8.841, 8.689, 2.497], [1.128, 2.9, 4.89], [1.218, 3.751, 8.117], [4.121, 4.71, 6.04]], "Zr": [[4.744, 8.704, 9.0], [0.798, 5.521, 1.965], [7.742, 1.444, 4.713]]}}, "run_times": ["melt and quench on the learned potential PET-MAD-S 1.6 (with VASP's single points, to correct its pressure), 6 runs (99 to 102 atoms): 8,075 to 8,528 s each on 4 vCPUs (AMD EPYC).", "r²SCAN+rVV10 relaxation in VASP, 6 runs (99 to 102 atoms): 327 to 1,698 s each on 16 vCPUs (AMD EPYC).", "r²SCAN response to a field in VASP, 4 runs (99 to 102 atoms): 1,435 to 2,393 s each on 16 vCPUs (AMD EPYC).", "r²SCAN+rVV10 force constants in VASP, 4 runs (99 to 102 atoms): 698 to 864 s each on 16 vCPUs (AMD EPYC).", "r²SCAN+rVV10 elastic constants in VASP, 6 runs (99 to 102 atoms): 696 to 1,580 s each on 16 vCPUs (AMD EPYC, Intel Xeon).", "HSE06 levels in VASP, 4 runs (99 to 102 atoms): 145 to 694 s each on 16 vCPUs (AMD EPYC).", "r²SCAN optical spectrum in VASP, 4 runs (99 to 102 atoms): 591 to 771 s each on 16 vCPUs (AMD EPYC, Intel Xeon)."]}